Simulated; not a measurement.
{"formula": "CsRb2AgF6", "space_group": "P2_1/c", "property": "altermagnetism and spin splitting", "method": {"name": "r²SCAN", "program": "dft", "known_error": "Its classing of a given order agreed with a second analysis for all 137 antiferromagnets in our tests, so it is as sure as the calculated order and structure."}, "notes": ["In the calculated order, spins are opposed in all of the Ag–Ag pairs at 6.49 Å and in none at 6.57 Å. The real crystal's pattern can be another.", "The remaining notes are on the crystal's structure and ground state.", "r²SCAN can choose the wrong magnetic order, or give one to a crystal that really has none."], "caution": "The crystal's structure or ground state is in some doubt; see the notes after the results.", "structure": {"cell": {"a": 6.493, "b": 6.951, "c": 11.155, "beta": 124.35}, "sites": [["Cs", "2a", 0, 0, 0], ["Rb", "4e", 0.2234, 0.05, 0.7406], ["Ag", "2d", 0.5, 0, 0.5], ["F", "4e", 0.2001, 0.1628, 0.4628], ["F", "4e", 0.2629, 0.74, 0.9144], ["F", "4e", 0.4116, 0.0764, 0.2957]], "relaxed_in": "r²SCAN", "starting_structure": "a calculated one from the Alexandria database"}, "values": {"is_altermagnet": false, "largest_spin_moment_within_a_sphere_μB": 0.96, "best_other_order_less_best_altermagnet_meV_per_magnetic_atom": -1.8}, "ground_state": {"method": "r²SCAN", "program": "dft", "energy_above_hull_meV_per_atom": 25, "magnetic_order": "antiferromagnetic"}, "notes_on_the_results": {"notes": ["It isn't an altermagnet, since a translation takes one spin's atoms to the other's, which makes the two spins' bands the same at every k-point. Of the orders that were searched, the best altermagnet lies 1.8 meV per Ag higher. That compares the best order of each sort on the structure and k-points of the search's rougher runs, and so leaves out what each gains by relaxing.", "The remaining notes are on the crystal's structure and ground state.", "Without a U, the gap in r²SCAN of a compound with moments on an open d shell can be several times too narrow."]}}